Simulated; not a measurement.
{"material": "amorphous SiO₂/largely crystalline HfO₂ with an oxide layer of 50% Lu and 50% Nb, at 3.6×10¹⁴ cations/cm²", "family": "thinner and thicker dipole layers between amorphous silica and largely crystalline hafnia", "design": {"dopant": "Lu", "codopant": "Nb", "share": 50, "cations": 4}, "added_cations_1e14_per_cm2": {"Lu": 1.81, "Nb": 1.81}, "method": "Learned potentials made this structure. NEP89 quenched the two films, and PET-MAD relaxed them, and then, with every mass set to 25 u, melted the middle of the stack at 5000 K, held it at 3200 K for 4.5 ps, cooled it to 1400 K in 9 ps and then to 100 K, and relaxed it. r²SCAN at 500 eV (PAW, Γ point, dipole correction) then relaxed it for up to 12 steps, towards 0.12 eV/Å. Atoms tagged 0 stayed where the potentials put them, and those tagged 2 moved as one body. The undoped stacks' and crystalline oxides' values were calculated beforehand in the DFT code, with the same PAW files. A threshold shift is the vacuum step of a blank, which is the same stack with a layer of HfO₂, less this stack's. The blank's layer has as many cations as this one. What HSE06 adds to the blank is taken from a blank with eight. No cell was tested for whether bonds still join the silica to the hafnia.", "check_against_measurements": "At this dose the method failed its check. With La, Al and Y, mean shifts from the blank were 0.165 V off, where predicting no shift gives 0.166, though the three came out in the measured order. From the stack with no layer, which wasn't the check's zero, they were 0.05 V off. The measured values were interpolated or scaled from other doses, and the other elements and quantities are unchecked at this one. No measured shift was compared for Lu. No measured shift was compared for Nb.", "limits": "There is no silicon channel, gate metal or fixed charge, and the layer was put at the interface by hand. The potentials have no explicit long-range electrostatics. PET-MAD's energies favour large dipoles more than r²SCAN's do, so it probably exaggerates differences between layers. The slab's free faces can set its gap. The melt's height is fixed by an assumed volume for each oxide, which the added thickness mostly repeats.", "note": "This is one small glass. Its step scatters from glass to glass by 0.6 to 1.2 V, depending on the layer, so only the mean of many is a prediction. A state's shares are as the DFT code divides it among the atoms, and another division would give other shares.", "zero_of_the_shifts": "The blank only adds HfO₂ to HfO₂, which should shift nothing, yet its vacuum step lies 0.21 ± 0.05 V from that of the stack with no layer, for an unknown cause. So the zero of these shifts is unsure by about that much, and those from the blank were mostly more negative than the measured ones. This layer's mean shift is negative from the blank and positive from the stack with no layer, so the calculation doesn't show which way it moves a threshold.", "threshold_shift_of_all_cells_V": {"mean": -0.045, "standard_error": 0.076, "cells": 127, "mean_from_the_stack_with_no_layer": 0.175}, "r2SCAN": {"vacuum_step_hafnia_less_silica_eV": -2.518, "slab_gap_eV": 2.179, "highest_filled_state_shares": {"O": 0.92, "Si": 0.08, "Hf": 0.0, "Nb": 0.0, "Lu": 0.0}, "lowest_empty_state_shares": {"O": 0.3, "Si": 0.0, "Hf": 0.06, "Nb": 0.63, "Lu": 0.0}, "threshold_shift_V": 0.043, "largest_force_left_eV_per_angstrom": 0.063, "dopants": {"Lu": {"effective_coordination_number": 5.33, "oxygen_bond_angstrom": 2.255, "share_of_its_oxygens_on_Si": 0.42, "share_of_its_oxygens_on_Hf": 0.58}, "Nb": {"effective_coordination_number": 4.88, "oxygen_bond_angstrom": 1.928, "share_of_its_oxygens_on_Si": 0.1, "share_of_its_oxygens_on_Hf": 0.8}}, "Si_O_Si_bridges": 43, "oxygens_on_one_Si": 9, "O_O_bonds": 0}, "structure_from_the_learned_potentials": {"cell_angstrom": [10.5, 10.5, 28.0], "elements": "O O O O O O Si Si Si O O O Si O Si Si Si Si O O O O O Si O O O Si O O Si O O O Si O O O Si O O Si O O O O O Si Si O Si O O O O O Si O O Si O Si O Si Si Si O O Si O O O O Hf Hf O Hf Hf O O Hf O O O Hf O O O O O O O Hf O Hf O O O O O Hf Hf O O O Hf Hf Hf O Hf O Hf O O O Hf O Hf O O O O O Hf O O O O O Hf O O Hf O Hf O O O Hf O O Hf Hf O O Nb O Nb O O O O Lu O Lu O", "tags": "110011000000110100011000011101011011011011000001000010111000010101010111122221121222212121222121212221222112111121121212212111122212111111112212111111111111", "positions_angstrom": [[1.499, 3.747, 10.977], [3.817, 7.78, 10.699], [2.245, 6.961, 6.032], [9.739, 0.756, 5.245], [0.11, 1.434, 10.716], [6.617, 10.244, 10.481], [4.377, 3.445, 6.813], [8.325, 4.834, 6.593], [2.793, 5.748, 6.96], [3.972, 4.904, 6.181], [1.731, 2.239, 8.883], [9.006, 8.667, 5.573], [5.91, 0.846, 13.94], [0.52, 10.212, 12.642], [6.05, 4.673, 8.821], [7.615, 0.403, 11.56], [5.438, 9.182, 6.649], [8.047, 7.608, 6.37], [8.058, 1.578, 7.016], [2.548, 1.529, 11.49], [7.386, 1.084, 17.137], [2.16, 9.079, 7.782], [0.265, 2.458, 6.822], [9.608, 6.411, 8.604], [4.755, 3.789, 8.373], [6.909, 4.029, 10.012], [0.796, 4.204, 13.679], [10.465, 10.369, 11.138], [3.973, 8.956, 5.974], [9.214, 4.243, 11.399], [6.451, 1.424, 6.894], [7.827, 1.97, 11.241], [6.154, 2.25, 14.684], [10.213, 9.863, 7.452], [9.657, 5.811, 11.626], [0.81, 5.979, 11.904], [1.187, 9.284, 5.375], [5.62, 6.144, 9.35], [3.653, 0.395, 11.831], [9.506, 5.06, 7.706], [9.325, 6.399, 10.162], [1.603, 4.621, 12.318], [5.422, 9.258, 8.292], [1.712, 4.614, 7.432], [3.032, 2.526, 6.699], [6.487, 8.022, 6.243], [5.645, 2.652, 6.181], [4.248, 6.951, 9.514], [9.346, 2.083, 6.156], [3.34, 6.514, 8.272], [2.411, 8.58, 6.246], [6.914, 4.845, 7.44], [7.178, 0.236, 13.107], [8.411, 7.38, 7.979], [0.618, 9.478, 9.935], [8.918, 10.023, 11.256], [1.495, 2.22, 10.487], [0.404, 7.352, 8.376], [8.251, 6.157, 5.656], [1.647, 2.975, 7.454], [6.047, 0.08, 6.09], [1.616, 9.625, 13.705], [5.942, 1.275, 8.426], [7.726, 3.576, 11.364], [10.173, 9.781, 5.831], [5.494, 10.498, 9.386], [8.738, 3.546, 5.672], [4.152, 0.107, 10.282], [0.667, 8.96, 8.396], [4.81, 1.052, 12.745], [1.214, 8.181, 14.247], [2.992, 9.763, 12.798], [5.563, 4.029, 19.037], [2.02, 4.34, 21.223], [9.017, 4.334, 21.229], [0.268, 0.199, 20.931], [0.274, 6.924, 22.324], [7.42, 8.032, 18.6], [6.999, 6.385, 17.563], [7.271, 5.449, 20.944], [8.988, 5.344, 17.349], [7.271, 0.2, 20.938], [5.523, 5.78, 22.755], [0.253, 2.92, 20.74], [3.77, 1.671, 22.324], [9.084, 6.844, 18.837], [2.018, 0.531, 22.741], [9.043, 1.465, 18.955], [5.517, 2.968, 22.708], [1.61, 0.223, 15.005], [2.029, 8.224, 22.687], [3.787, 8.173, 20.735], [0.265, 1.672, 22.323], [4.122, 6.44, 17.648], [3.778, 6.926, 22.323], [0.267, 6.503, 16.983], [9.024, 8.221, 22.701], [7.038, 4.047, 12.736], [2.024, 5.784, 22.747], [2.012, 2.97, 22.69], [5.524, 9.586, 21.219], [0.281, 7.938, 18.571], [9.02, 0.526, 22.749], [3.773, 0.2, 20.929], [5.528, 8.222, 22.699], [7.244, 2.584, 18.612], [5.394, 0.04, 17.07], [5.523, 4.335, 21.231], [9.029, 2.562, 14.603], [3.728, 2.553, 18.583], [1.961, 6.818, 18.858], [5.511, 5.045, 17.218], [5.515, 0.525, 22.746], [9.031, 4.024, 19.014], [1.93, 1.498, 18.614], [7.268, 1.672, 22.331], [5.544, 9.048, 18.865], [9.019, 9.585, 21.222], [1.978, 9.347, 19.022], [9.026, 5.778, 22.753], [3.778, 2.921, 20.742], [3.756, 1.214, 16.987], [3.775, 5.448, 20.939], [1.987, 0.05, 17.047], [5.528, 10.32, 15.146], [3.672, 3.954, 17.137], [7.303, 3.842, 17.002], [9.011, 2.969, 22.706], [7.266, 2.919, 20.746], [2.022, 9.59, 21.215], [9.048, 9.382, 19.124], [0.27, 5.446, 20.938], [3.625, 8.085, 18.632], [0.404, 3.947, 16.993], [0.264, 2.693, 18.596], [5.505, 1.473, 18.735], [1.974, 4.027, 19.102], [3.616, 9.244, 17.012], [2.032, 5.34, 17.456], [8.796, 5.345, 15.398], [0.268, 8.171, 20.738], [7.276, 6.926, 22.33], [7.52, 3.728, 14.63], [7.277, 8.17, 20.74], [2.39, 5.606, 15.449], [3.54, 4.385, 14.611], [0.148, 9.373, 17.143], [9.029, 0.108, 17.536], [5.361, 4.807, 15.205], [7.721, 9.184, 17.025], [3.168, 4.818, 12.787], [0.01, 1.336, 16.909], [0.532, 2.442, 14.963], [2.8, 2.792, 14.836], [0.106, 6.384, 14.399], [9.1, 6.52, 12.923]]}, "structure_after_r2SCAN": {"cell_angstrom": [10.5, 10.5, 28.0], "elements": "O O O O O O Si Si Si O O O Si O Si Si Si Si O O O O O Si O O O Si O O Si O O O Si O O O Si O O Si O O O O O Si Si O Si O O O O O Si O O Si O Si O Si Si Si O O Si O O O O Hf Hf O Hf Hf O O Hf O O O Hf O O O O O O O Hf O Hf O O O O O Hf Hf O O O Hf Hf Hf O Hf O Hf O O O Hf O Hf O O O O O Hf O O O O O Hf O O Hf O Hf O O O Hf O O Hf Hf O O Nb O Nb O O O O Lu O Lu O", "tags": "110011000000110100011000011101011011011011000001000010111000010101010111122221121222212121222121212221222112111121121212212111122212111111112212111111111111", "positions_angstrom": [[1.409, 3.752, 10.866], [3.821, 7.808, 10.678], [2.245, 6.961, 6.032], [9.739, 0.756, 5.245], [0.093, 1.415, 10.707], [6.534, 10.187, 10.473], [4.377, 3.445, 6.813], [8.325, 4.834, 6.593], [2.793, 5.748, 6.96], [3.972, 4.904, 6.181], [1.731, 2.239, 8.883], [9.006, 8.667, 5.573], [5.92, 0.678, 13.806], [0.454, 10.166, 12.598], [6.05, 4.673, 8.821], [7.622, 0.329, 11.451], [5.438, 9.182, 6.649], [8.047, 7.608, 6.37], [8.058, 1.578, 7.016], [2.532, 1.566, 11.496], [7.384, 0.788, 16.901], [2.16, 9.079, 7.782], [0.265, 2.458, 6.822], [9.608, 6.411, 8.604], [4.755, 3.789, 8.373], [6.932, 3.978, 9.952], [0.823, 4.143, 13.566], [10.443, 10.342, 11.077], [3.973, 8.956, 5.974], [9.18, 4.214, 11.384], [6.451, 1.424, 6.894], [7.871, 1.884, 11.11], [6.174, 2.021, 14.654], [10.213, 9.863, 7.452], [9.589, 5.789, 11.593], [0.749, 5.97, 11.863], [1.187, 9.284, 5.375], [5.612, 6.122, 9.394], [3.621, 0.376, 11.728], [9.506, 5.06, 7.706], [9.27, 6.395, 10.149], [1.572, 4.614, 12.193], [5.422, 9.258, 8.292], [1.712, 4.614, 7.432], [3.032, 2.526, 6.699], [6.487, 8.022, 6.243], [5.645, 2.652, 6.181], [4.245, 6.945, 9.515], [9.346, 2.083, 6.156], [3.34, 6.514, 8.272], [2.411, 8.58, 6.246], [6.914, 4.845, 7.44], [7.235, 0.154, 13.008], [8.411, 7.38, 7.979], [0.681, 9.478, 9.928], [8.907, 9.943, 11.099], [1.471, 2.206, 10.46], [0.404, 7.352, 8.376], [8.251, 6.157, 5.656], [1.647, 2.975, 7.454], [6.047, 0.08, 6.09], [1.614, 9.519, 13.545], [5.942, 1.275, 8.426], [7.727, 3.48, 11.272], [10.173, 9.781, 5.831], [5.458, 10.502, 9.349], [8.738, 3.546, 5.672], [4.08, 0.155, 10.174], [0.667, 8.96, 8.396], [4.821, 0.961, 12.638], [1.237, 8.077, 14.098], [2.953, 9.699, 12.624], [5.566, 3.743, 18.777], [2.03, 4.043, 20.946], [9.027, 4.037, 20.952], [0.278, -0.098, 20.655], [0.283, 6.627, 22.048], [7.432, 7.777, 18.31], [7.02, 6.11, 17.331], [7.281, 5.152, 20.668], [8.975, 5.095, 17.13], [7.281, -0.097, 20.662], [5.532, 5.483, 22.479], [0.262, 2.623, 20.464], [3.779, 1.374, 22.048], [9.098, 6.595, 18.589], [2.028, 0.234, 22.465], [9.053, 1.182, 18.702], [5.527, 2.671, 22.432], [1.659, 0.094, 14.84], [2.038, 7.927, 22.411], [3.797, 7.876, 20.459], [0.274, 1.375, 22.047], [4.184, 6.182, 17.456], [3.788, 6.629, 22.047], [0.257, 6.265, 16.722], [9.034, 7.924, 22.425], [6.96, 3.855, 12.631], [2.034, 5.487, 22.471], [2.022, 2.673, 22.414], [5.534, 9.288, 20.943], [0.29, 7.684, 18.296], [9.03, 0.229, 22.472], [3.783, -0.097, 20.653], [5.538, 7.925, 22.422], [7.244, 2.289, 18.352], [5.372, -0.2, 16.819], [5.533, 4.038, 20.955], [9.084, 2.364, 14.314], [3.733, 2.311, 18.309], [1.973, 6.569, 18.568], [5.528, 4.788, 16.969], [5.525, 0.228, 22.47], [9.048, 3.743, 18.756], [1.927, 1.242, 18.363], [7.277, 1.375, 22.054], [5.569, 8.793, 18.597], [9.029, 9.288, 20.945], [1.983, 9.08, 18.768], [9.036, 5.481, 22.476], [3.787, 2.624, 20.466], [3.755, 0.984, 16.731], [3.785, 5.151, 20.663], [2.004, -0.193, 16.831], [5.514, 10.057, 14.914], [3.686, 3.716, 16.872], [7.321, 3.57, 16.768], [9.021, 2.672, 22.43], [7.275, 2.622, 20.469], [2.031, 9.292, 20.939], [9.054, 9.124, 18.856], [0.28, 5.149, 20.662], [3.645, 7.826, 18.364], [0.447, 3.698, 16.726], [0.263, 2.429, 18.321], [5.5, 1.206, 18.484], [1.989, 3.756, 18.839], [3.62, 9.0, 16.762], [2.044, 5.082, 17.194], [8.785, 5.106, 15.2], [0.277, 7.874, 20.462], [7.286, 6.628, 22.054], [7.554, 3.49, 14.47], [7.287, 7.873, 20.464], [2.46, 5.484, 15.256], [3.573, 4.265, 14.351], [0.172, 9.133, 16.884], [9.046, -0.158, 17.262], [5.384, 4.634, 14.97], [7.816, 8.876, 16.728], [3.161, 4.792, 12.568], [-0.017, 1.113, 16.646], [0.583, 2.261, 14.717], [2.854, 2.659, 14.532], [0.103, 6.288, 14.294], [9.044, 6.504, 12.888]]}, "run_times": ["melt and quench of 2 cells with the learned potential PET-MAD, 64 runs (156 atoms): 2,317 to 8,830 s each on 4 vCPUs (AMD EPYC, Intel Xeon).", "r²SCAN relaxation, 128 runs (156 atoms): 82 to 700 s each on 16 vCPUs (AMD EPYC, Intel Xeon).", "HSE06 single point, 4 runs (156 atoms): 394 to 645 s each on 16 vCPUs (AMD EPYC, Intel Xeon)."]}